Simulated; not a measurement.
{"formula": "NaPF6", "space_group": "Fm-3m", "property": "orbital make-up of the electronic states", "method": {"name": "r²SCAN, with Löwdin's projections of the states", "program": "our DFT code", "known_error": "In our tests on 61 crystals, our DFT code and VASP agreed within 0.05 eV on a centre and 1 point on a share nine times in ten, but another choice of orbitals often changes a share by 10 to 60% of itself, and typically moves a centre by 0.1 eV, or by 0.3 for an early metal's d and 0.7 for a metal's p."}, "notes": ["Our DFT code projects the states on free atoms' orbitals, made orthogonal by Löwdin's method, and our own script averages over energy, so counts and shares are approximate.", "A shell's centre is the mean energy of the middle 80% of its filled states, over all its element's atoms, and its marks are the means around their 10% and 90% points. Its count includes its share of the bonds, so a formally empty shell has one too.", "What a shell has below the lowest energy that is counted, as in the 2s bands of N, O and F, is left out, so its count can be short.", "Energies are from the valence-band top, and states are counted down to −12 eV. A shell may have gaps between its marks, so its centre is a mean and needn't be a level. Weight in a distant band can pull a mark far out, and the centre too.", "The shares of the highest filled and the lowest empty state are means over any states that are degenerate with them. Those within 0.3 eV can differ, since a flatter band nearby can outweigh that state.", "The remaining notes are on the crystal's structure and ground state.", "A real form can lie above another if it is made at high pressure or temperature. DFT can also misrank two forms, as r²SCAN puts rutile above anatase, and hcp Co above bcc.", "The gap of a halide in r²SCAN is typically 25 to 35% too narrow, by our tests."], "caution": "Some of these results are doubtful; see the notes after them.", "values": {"filled_shells": {"P 3p": {"electrons_per_atom": 0.8, "centre_eV": -5.39, "lower_mark_eV": -5.5, "upper_mark_eV": -5.1}, "F 2p": {"electrons_per_atom": 5.6, "centre_eV": -2.17, "lower_mark_eV": -5.6, "upper_mark_eV": -0.1}}, "shares_within_0.3_eV_of_the_valence_band_top_percent": {"F 2p": 100}, "shares_within_0.3_eV_of_the_conduction_band_bottom_percent": {"F 2p": 6, "the rest": 94}, "shares_of_the_highest_filled_state_percent": {"F 2p": 100}, "shares_of_the_lowest_empty_state_percent": {"F 2p": 5, "the rest": 95}}, "structure": {"cell": {"a": 7.759}, "sites": [["Na", "4a", 0, 0, 0], ["P", "4b", 0.5, 0.5, 0.5], ["F", "24e", 0.292, 0, 0]], "relaxed_in": "r²SCAN", "starting_structure": "a measured one from the Crystallography Open Database"}, "ground_state": {"method": "r²SCAN", "program": "our DFT code", "energy_above_hull_meV_per_atom": 8, "magnetic_order": "none"}, "notes_on_the_results": {"notes": ["The rest of the states lies in shells that aren't named, such as most elements' outer s, or in no orbital, as between the atoms. At the conduction-band bottom it is so large that the named shells are a poor description. Most metals' empty p shells aren't projected on, so their neighbours' counts and shares take in part of that weight.", "The remaining notes are on the crystal's structure and ground state.", "Its volume ends 6% larger than in the measured structure from which it began, which is beyond the usual error.", "The crystal lies 8 meV per atom above another structure of this formula, one built by analogy with a form of NaAsF₆, in space group R-3."]}, "run_times": {"this_property": ["Our DFT code, r²SCAN single point with density of states (8 atoms, 6×6×6 k-mesh, 13×13×13 k-mesh for the density of states): 12 s on 4 vCPUs (AMD EPYC)."]}}